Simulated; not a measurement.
{"subject": "A step of wet etching: the Ge–O bond of GeCl₃–OGeH₃, attacked in water by HF₂⁻, with 3 further water molecules", "context": "The cluster is a free molecule that stands for one site of GeO₂, with no lattice to hold it. The etchant is met in buffered and dilute HF. Clusters and etchants are crossed systematically, so this needn't be a workable etch, and one step's rate isn't a film's etch rate.", "cluster_smiles": "[Cl][Ge:1]([Cl])([Cl])[O:2][GeH3]", "etchant_smiles": "[F-:3].F", "numbered_atoms": "1 is the centre, 2 leaves it, and 3 or an atom like it attacks. Protons on N, O, S and halogens are free to move, so the names are of the starting forms.", "total_charge": -1, "method": {"search": "A learned potential (OrbMol-v2), with a correction for the solvent that we fitted to DFT, searched at random for the complexes, intermediates and saddles, with protons passing directly or by way of the other molecules. It kept only paths on which the named etchant breaks the named bond, though a water may bind the centre too, and which leave the cluster's other bonds whole. So an attack by another of the molecules, on another bond or on a capping group may be faster. Most of that search ran on a quicker network that we taught to copy the potential, which then refined the lowest. All structures are closed shells, so no path by way of radicals, or of the solid's own electrons and holes, was searched.", "structures_and_vibrations": "B3LYP-D4 in PySCF, in a C-PCM continuum of water with SMD's radii (but at least 2 Å for metals), then converged the lowest candidates, followed each saddle downhill to both its ends by relaxations in short steps, and gave the vibrations, by differences of its forces. Its basis is def2-SVP on H to F, and def2-TZVP on heavier atoms without the main groups' f functions, with diffuse functions on N, chalcogens and halogens. Every structure, vibration and energy here is from DFT or beyond. ", "energies": "Final energies are single points by PySCF, in the def2-TZVPD basis with density fitting, in SMD's continuum of water at 25 °C, with SMD18's radii for Br and I and at least 2 Å for each metal. Elements past Kr have def2's scalar-relativistic core potentials, and there is no other relativity, no spin–orbit coupling and no counterpoise correction. The second continuum is C-PCM, with 1.2 times the van der Waals radii (1.32 Å for H, and at least 2.4 Å for metals) and no surface tensions. The values in a vacuum are on the same structures. There most ions with two or more negative charges don't bind their last electrons, which only the basis holds in. CCSD(T) is a composite estimate of its basis limit in a vacuum, with ωB97M-V's solvation energy added: Hartree–Fock in quadruple zeta, MP2's correlation extrapolated from triple and quadruple zeta (both by PySCF), and Psi4's DLPNO-CCSD(T) less its local MP2 in triple zeta, with its normal cut-offs, but for a tight one on pairs and looser ones on triples. The bases are jun-cc-pV(n+d)Z for H, B to F and Al to Cl, cc-pwCVnZ for the d block, and aug-cc-pwCVnZ less its highest diffuse shell for the heavier p block, with core potentials from Cu on. The d block's outer cores and the heavier p block's d shells are correlated, and other cores are frozen. On 14 small reactions of ours, the local approximation was 0.014 eV (0.6% of their mean size) from canonical CCSD(T) on average, and at most 0.04 eV (3%), and bound every complex a little too weakly.", "charges_and_bond_orders": "Charges, Wiberg's bond orders (both in intrinsic atomic orbitals) and frontier levels are ωB97M-V's in SMD. Atoms are numbered by their lines in that point's own structure, and angles are in degrees.", "free_energies": "A free energy adds to each method's energy the zero-point and thermal terms of a rigid rotor and harmonic oscillator, with Grimme's free-rotor entropy for soft modes, at 1 mol/L. Each state is the lowest arrangement that was found for it, with no symmetry number or entropy of conformers, so values are for one bond. Changes of conformer and of hydrogen bonds, the moves of protons away from an intermediate's centre or within the reactants' and products' complexes, and a metal's uptake of water are all taken to be fast.", "barriers_and_rates": "The barrier is the largest rise in free energy along the path, from the separate reactants, their complex, or any intermediate that is reached before that rise's top. B3LYP-D4, with estimated thermal terms, judges which minima off the path are so reached. But where such a minimum seemed deep enough to raise the barrier, and its way in lay within about 30 kJ/mol of that top, ωB97M-V at 25 °C settles it for all methods. Every method's barrier is along the path that is lowest by ωB97M-V, which needn't be its own lowest. Rates are Eyring's, with no tunnelling or recrossing. The continuum is that of pure water at 25 °C at every temperature, which is a rough stand-in for a hot or concentrated bath, and its own entropy is counted in the energy. Bringing molecules together costs a gas's entropy here, so a barrier from the separate reactants probably grows too fast with temperature, by roughly 15 kJ/mol in 100 K, and these rates give no reliable activation energy."}, "known_errors": "These calculations missed their check against measurements, in every method. On 31 measured rates of molecules in water, ωB97M-V's barriers are 13 kJ/mol (17%) off on average, which is over a hundredfold in rate. It orders 49 of 53 clearly different pairs of molecules' rates rightly, but its differences are about as far off as the measured ones are large. Against 19 etch rates of Si, Ge and their compounds, each taken as one site's barrier, it's 27 kJ/mol (30%) off, and orders only 16 of 21 clear pairs rightly, so it doesn't predict selectivities. Its 22 activation energies are 30 kJ/mol (51%) too low on average. No molecule tested an oxidation, fluoride's attack on Si, or any bond of Si or Ge but Si–O, and nothing tested HfO₂, ZrO₂, a low-k film or any III–V compound but AlN. In our own tests, three new searches in place of the one, with an earlier and less thorough way of following them up, moved 102 barriers by 4 kJ/mol (6%) on average, 13 of them by over 10, and by at most 26. Converging and vibrating the structures again in a triple-zeta basis on every atom moved 21 smaller cases' barriers by 1.2 kJ/mol (1.4%) on average, and by at most 4. The forces leave out the grid's response. Adding it, on a finer grid, moved 34 structures' free energies by 0.3 kJ/mol on average (0.4% of a typical barrier), and by at most 3.", "separate_reactants": {"about": "The zero of every level is the cluster alone at 1 mol/L, and the etchant together with its waters at 1 mol/L, each in the continuum. The etchant's waters are arranged as in a further search, for forms with fewer hydrogen bonds, whose softer vibrations lower the free energy. ", "cluster": {"centre": "Ge2", "centre's_charge": 1.26, "centre's_neighbours": [{"atoms": "Ge2–O5", "group": "O(Ge), which leaves", "length_ang": 1.733, "bond_order": 0.86, "charge": -0.91, "hydrogen_bonds_accepted": 0}, {"atoms": "Ge2–Cl1", "group": "Cl", "length_ang": 2.152, "bond_order": 0.88, "charge": -0.29, "hydrogen_bonds_accepted": 0, "angle_from_the_leaving_atom": 108}, {"atoms": "Ge2–Cl3", "group": "Cl", "length_ang": 2.159, "bond_order": 0.86, "charge": -0.3, "hydrogen_bonds_accepted": 0, "angle_from_the_leaving_atom": 112}, {"atoms": "Ge2–Cl4", "group": "Cl", "length_ang": 2.159, "bond_order": 0.86, "charge": -0.3, "hydrogen_bonds_accepted": 0, "angle_from_the_leaving_atom": 112}], "highest_filled_eV": -11.181, "lowest_empty_eV": -0.117}, "etchant_with_its_waters": {"molecules": "HF₂⁻ + 3 H₂O", "highest_filled_eV": -11.33, "imaginary_modes_counted_as_real_per_cm": ["52i"]}}, "mechanism": "associative: the centre takes a new group, and the bond breaks afterwards", "lowest_path_found": [{"point": "the reactants' complex", "molecules": "Ge₂H₃OCl₃ + HF₂⁻ + 3 H₂O", "free_energy_at_25_C_kJ_per_mol": {"ωB97M-V": 40.8, "PBE0-D3(BJ)": 40.3, "r²SCAN-D4": 36.0, "LC-ωPBE-D3(BJ)": 44.3, "ωB97M-V in C-PCM": 47.1}, "energy_without_thermal_terms_by_ωB97M-V_kJ_per_mol": -32.7, "centre": "Ge2", "centre's_charge": 1.25, "centre's_neighbours": [{"atoms": "Ge2–O5", "group": "O(Ge), which leaves", "length_ang": 1.747, "bond_order": 0.82, "charge": -0.89, "hydrogen_bonds_accepted": 2}, {"atoms": "Ge2–Cl1", "group": "Cl", "length_ang": 2.144, "bond_order": 0.9, "charge": -0.28, "hydrogen_bonds_accepted": 0, "angle_from_the_leaving_atom": 109}, {"atoms": "Ge2–Cl3", "group": "Cl", "length_ang": 2.156, "bond_order": 0.87, "charge": -0.29, "hydrogen_bonds_accepted": 0, "angle_from_the_leaving_atom": 111}, {"atoms": "Ge2–Cl4", "group": "Cl", "length_ang": 2.152, "bond_order": 0.88, "charge": -0.29, "hydrogen_bonds_accepted": 0, "angle_from_the_leaving_atom": 111}]}, {"point": "held point 1", "what": "No lower saddle was found for this part, in which Ge2–F7 forms. In its place this is the structure relaxed with Ge2–F7 held apart, from which DFT falls to the bonded side when it's let go.", "force_left_on_that_bond_eV_per_ang": 0.01, "free_energy_at_25_C_kJ_per_mol": {"ωB97M-V": 48.9, "PBE0-D3(BJ)": 50.0, "r²SCAN-D4": 46.9, "LC-ωPBE-D3(BJ)": 50.3, "ωB97M-V in C-PCM": 54.2}, "energy_without_thermal_terms_by_ωB97M-V_kJ_per_mol": -19.6, "centre": "Ge2", "centre's_charge": 1.25, "centre's_neighbours": [{"atoms": "Ge2–O5", "group": "O(Ge), which leaves", "length_ang": 1.739, "bond_order": 0.83, "charge": -0.89, "hydrogen_bonds_accepted": 1}, {"atoms": "Ge2–Cl1", "group": "Cl", "length_ang": 2.151, "bond_order": 0.88, "charge": -0.29, "hydrogen_bonds_accepted": 0, "angle_from_the_leaving_atom": 115}, {"atoms": "Ge2–Cl3", "group": "Cl", "length_ang": 2.149, "bond_order": 0.89, "charge": -0.29, "hydrogen_bonds_accepted": 0, "angle_from_the_leaving_atom": 110}, {"atoms": "Ge2–Cl4", "group": "Cl", "length_ang": 2.164, "bond_order": 0.85, "charge": -0.31, "hydrogen_bonds_accepted": 0, "angle_from_the_leaving_atom": 108}, {"atoms": "Ge2–F7", "group": "F", "length_ang": 3.37, "bond_order": 0, "charge": -0.63, "hydrogen_bonds_accepted": 2, "angle_from_the_leaving_atom": 70}]}, {"point": "intermediate 1", "what": "an adduct", "molecules": "Ge₂H₃OCl₃F⁻ + HF + 3 H₂O", "free_energy_at_25_C_kJ_per_mol": {"ωB97M-V": 10.2, "PBE0-D3(BJ)": 13.7, "r²SCAN-D4": 3.0, "LC-ωPBE-D3(BJ)": 19.5, "ωB97M-V in C-PCM": -3.9}, "energy_without_thermal_terms_by_ωB97M-V_kJ_per_mol": -70.6, "centre": "Ge2", "centre's_charge": 1.3, "centre's_neighbours": [{"atoms": "Ge2–O5", "group": "O(Ge), which leaves", "length_ang": 1.784, "bond_order": 0.75, "charge": -0.9, "hydrogen_bonds_accepted": 1}, {"atoms": "Ge2–Cl1", "group": "Cl", "length_ang": 2.207, "bond_order": 0.8, "charge": -0.36, "hydrogen_bonds_accepted": 0, "angle_from_the_leaving_atom": 121}, {"atoms": "Ge2–Cl3", "group": "Cl", "length_ang": 2.209, "bond_order": 0.8, "charge": -0.36, "hydrogen_bonds_accepted": 0, "angle_from_the_leaving_atom": 121}, {"atoms": "Ge2–Cl4", "group": "Cl", "length_ang": 2.311, "bond_order": 0.65, "charge": -0.47, "hydrogen_bonds_accepted": 0, "angle_from_the_leaving_atom": 91}, {"atoms": "Ge2–F7", "group": "F", "length_ang": 1.888, "bond_order": 0.44, "charge": -0.6, "hydrogen_bonds_accepted": 1, "angle_from_the_leaving_atom": 90}]}, {"point": "saddle 1", "what": "Between the two ends of its descents, Ge2–O11 forms and H15 moves from F7 to O10.", "unstable_mode_per_cm": "76i", "that_mode_mostly_changes": ["Ge2–O11"], "free_energy_at_25_C_kJ_per_mol": {"ωB97M-V": 26.9, "PBE0-D3(BJ)": 34.0, "r²SCAN-D4": 17.7, "LC-ωPBE-D3(BJ)": 41.0, "ωB97M-V in C-PCM": 13.1}, "energy_without_thermal_terms_by_ωB97M-V_kJ_per_mol": -51.8, "centre": "Ge2", "centre's_charge": 1.31, "centre's_neighbours": [{"atoms": "Ge2–O5", "group": "O(Ge), which leaves", "length_ang": 1.8, "bond_order": 0.72, "charge": -0.9, "hydrogen_bonds_accepted": 1}, {"atoms": "Ge2–Cl1", "group": "Cl", "length_ang": 2.213, "bond_order": 0.77, "charge": -0.39, "hydrogen_bonds_accepted": 0, "angle_from_the_leaving_atom": 107}, {"atoms": "Ge2–Cl3", "group": "Cl", "length_ang": 2.318, "bond_order": 0.64, "charge": -0.45, "hydrogen_bonds_accepted": 0, "angle_from_the_leaving_atom": 92}, {"atoms": "Ge2–Cl4", "group": "Cl", "length_ang": 2.252, "bond_order": 0.75, "charge": -0.38, "hydrogen_bonds_accepted": 0, "angle_from_the_leaving_atom": 148}, {"atoms": "Ge2–F8", "group": "F", "length_ang": 1.85, "bond_order": 0.48, "charge": -0.6, "hydrogen_bonds_accepted": 1, "angle_from_the_leaving_atom": 87}, {"atoms": "Ge2–O11", "group": "OH₂", "length_ang": 2.989, "bond_order": 0.06, "charge": -0.8, "hydrogen_bonds_accepted": 0, "angle_from_the_leaving_atom": 74}], "other_changing_bonds": [{"atoms": "F7–H15", "length_ang": 1.057, "bond_order": 0.5}, {"atoms": "O10–H15", "length_ang": 1.324, "bond_order": 0.33}], "other_imaginary_modes_counted_as_real_per_cm": ["4i"]}, {"point": "intermediate 2", "what": "an adduct", "molecules": "Ge₂H₅O₂Cl₃F⁻ + HF + 2 H₂O", "free_energy_at_25_C_kJ_per_mol": {"ωB97M-V": 4.2, "PBE0-D3(BJ)": 16.1, "r²SCAN-D4": -6.6, "LC-ωPBE-D3(BJ)": 19.7, "ωB97M-V in C-PCM": -15.9}, "energy_without_thermal_terms_by_ωB97M-V_kJ_per_mol": -81.4, "centre": "Ge2", "centre's_charge": 1.32, "centre's_neighbours": [{"atoms": "Ge2–O5", "group": "O(Ge), which leaves", "length_ang": 1.876, "bond_order": 0.57, "charge": -0.86, "hydrogen_bonds_accepted": 1}, {"atoms": "Ge2–Cl1", "group": "Cl", "length_ang": 2.288, "bond_order": 0.67, "charge": -0.45, "hydrogen_bonds_accepted": 0, "angle_from_the_leaving_atom": 91}, {"atoms": "Ge2–Cl3", "group": "Cl", "length_ang": 2.301, "bond_order": 0.66, "charge": -0.46, "hydrogen_bonds_accepted": 0, "angle_from_the_leaving_atom": 93}, {"atoms": "Ge2–Cl4", "group": "Cl", "length_ang": 2.312, "bond_order": 0.66, "charge": -0.46, "hydrogen_bonds_accepted": 0, "angle_from_the_leaving_atom": 173}, {"atoms": "Ge2–F8", "group": "F", "length_ang": 1.865, "bond_order": 0.46, "charge": -0.6, "hydrogen_bonds_accepted": 1, "angle_from_the_leaving_atom": 88}, {"atoms": "Ge2–O11", "group": "OH₂", "length_ang": 2.032, "bond_order": 0.4, "charge": -0.69, "hydrogen_bonds_accepted": 0, "angle_from_the_leaving_atom": 88}]}, {"point": "saddle 2", "what": "Between the two ends of its descents, H16 moves from O11 to F7 and H20 moves from O10 to O5.", "unstable_mode_per_cm": "603i", "that_mode_mostly_changes": ["O5–H20", "O10–H20"], "free_energy_at_25_C_kJ_per_mol": {"ωB97M-V": 14.3, "PBE0-D3(BJ)": 18.3, "r²SCAN-D4": -5.1, "LC-ωPBE-D3(BJ)": 24.4, "ωB97M-V in C-PCM": -1.2}, "energy_without_thermal_terms_by_ωB97M-V_kJ_per_mol": -67.0, "centre": "Ge2", "centre's_charge": 1.33, "centre's_neighbours": [{"atoms": "Ge2–O5", "group": "O(Ge), which leaves", "length_ang": 1.891, "bond_order": 0.54, "charge": -0.83, "hydrogen_bonds_accepted": 1}, {"atoms": "Ge2–Cl1", "group": "Cl", "length_ang": 2.298, "bond_order": 0.67, "charge": -0.46, "hydrogen_bonds_accepted": 0, "angle_from_the_leaving_atom": 93}, {"atoms": "Ge2–Cl3", "group": "Cl", "length_ang": 2.312, "bond_order": 0.64, "charge": -0.45, "hydrogen_bonds_accepted": 0, "angle_from_the_leaving_atom": 91}, {"atoms": "Ge2–Cl4", "group": "Cl", "length_ang": 2.328, "bond_order": 0.64, "charge": -0.47, "hydrogen_bonds_accepted": 0, "angle_from_the_leaving_atom": 173}, {"atoms": "Ge2–F8", "group": "F", "length_ang": 1.851, "bond_order": 0.47, "charge": -0.6, "hydrogen_bonds_accepted": 1, "angle_from_the_leaving_atom": 89}, {"atoms": "Ge2–O11", "group": "OH₂", "length_ang": 1.978, "bond_order": 0.45, "charge": -0.72, "hydrogen_bonds_accepted": 0, "angle_from_the_leaving_atom": 87}], "other_changing_bonds": [{"atoms": "O5–H20", "length_ang": 1.213, "bond_order": 0.41}, {"atoms": "F7–H16", "length_ang": 1.27, "bond_order": 0.3}, {"atoms": "O10–H20", "length_ang": 1.203, "bond_order": 0.42}, {"atoms": "O11–H16", "length_ang": 1.107, "bond_order": 0.53}]}, {"point": "intermediate 3", "what": "an adduct", "molecules": "Ge₂H₅O₂Cl₃F⁻ + HF + 2 H₂O", "free_energy_at_25_C_kJ_per_mol": {"ωB97M-V": 4.0, "PBE0-D3(BJ)": 14.1, "r²SCAN-D4": -5.3, "LC-ωPBE-D3(BJ)": 18.7, "ωB97M-V in C-PCM": -13.1}, "energy_without_thermal_terms_by_ωB97M-V_kJ_per_mol": -81.6, "centre": "Ge2", "centre's_charge": 1.33, "centre's_neighbours": [{"atoms": "Ge2–O5", "group": "OH(Ge), which leaves", "length_ang": 1.986, "bond_order": 0.43, "charge": -0.77, "hydrogen_bonds_accepted": 0}, {"atoms": "Ge2–Cl1", "group": "Cl", "length_ang": 2.304, "bond_order": 0.67, "charge": -0.45, "hydrogen_bonds_accepted": 0, "angle_from_the_leaving_atom": 88}, {"atoms": "Ge2–Cl3", "group": "Cl", "length_ang": 2.323, "bond_order": 0.63, "charge": -0.46, "hydrogen_bonds_accepted": 0, "angle_from_the_leaving_atom": 88}, {"atoms": "Ge2–Cl4", "group": "Cl", "length_ang": 2.304, "bond_order": 0.67, "charge": -0.47, "hydrogen_bonds_accepted": 0, "angle_from_the_leaving_atom": 178}, {"atoms": "Ge2–F8", "group": "F", "length_ang": 1.844, "bond_order": 0.48, "charge": -0.59, "hydrogen_bonds_accepted": 1, "angle_from_the_leaving_atom": 87}, {"atoms": "Ge2–O11", "group": "OH", "length_ang": 1.893, "bond_order": 0.55, "charge": -0.79, "hydrogen_bonds_accepted": 1, "angle_from_the_leaving_atom": 88}]}, {"point": "saddle 3", "what": "Between the two ends of its descents, Ge2–O5 breaks.", "unstable_mode_per_cm": "42i", "that_mode_mostly_changes": ["Ge2–O5"], "free_energy_at_25_C_kJ_per_mol": {"ωB97M-V": 30.8, "PBE0-D3(BJ)": 35.6, "r²SCAN-D4": 23.6, "LC-ωPBE-D3(BJ)": 41.1, "ωB97M-V in C-PCM": 15.9}, "energy_without_thermal_terms_by_ωB97M-V_kJ_per_mol": -48.4, "centre": "Ge2", "centre's_charge": 1.33, "centre's_neighbours": [{"atoms": "Ge2–O5", "group": "OH(Ge), which leaves", "length_ang": 3.051, "bond_order": 0.05, "charge": -0.82, "hydrogen_bonds_accepted": 1}, {"atoms": "Ge2–Cl1", "group": "Cl", "length_ang": 2.208, "bond_order": 0.78, "charge": -0.38, "hydrogen_bonds_accepted": 0, "angle_from_the_leaving_atom": 178}, {"atoms": "Ge2–Cl3", "group": "Cl", "length_ang": 2.328, "bond_order": 0.63, "charge": -0.47, "hydrogen_bonds_accepted": 0, "angle_from_the_leaving_atom": 84}, {"atoms": "Ge2–Cl4", "group": "Cl", "length_ang": 2.241, "bond_order": 0.76, "charge": -0.38, "hydrogen_bonds_accepted": 0, "angle_from_the_leaving_atom": 73}, {"atoms": "Ge2–F7", "group": "F", "length_ang": 1.827, "bond_order": 0.51, "charge": -0.62, "hydrogen_bonds_accepted": 0, "angle_from_the_leaving_atom": 84}, {"atoms": "Ge2–O11", "group": "OH", "length_ang": 1.815, "bond_order": 0.7, "charge": -0.82, "hydrogen_bonds_accepted": 1, "angle_from_the_leaving_atom": 73}]}, {"point": "the products' complex", "molecules": "GeH₂OCl₃F₂⁻ + GeH₄O + 2 H₂O", "free_energy_at_25_C_kJ_per_mol": {"ωB97M-V": -15.1, "PBE0-D3(BJ)": -0.9, "r²SCAN-D4": -24.7, "LC-ωPBE-D3(BJ)": 2.7, "ωB97M-V in C-PCM": -32.0}, "energy_without_thermal_terms_by_ωB97M-V_kJ_per_mol": -101.5, "centre": "Ge2", "centre's_charge": 1.37, "centre's_neighbours": [{"atoms": "Ge2–O5", "group": "OH(Ge), which leaves", "length_ang": 3.853, "bond_order": 0, "charge": -0.84, "hydrogen_bonds_accepted": 1}, {"atoms": "Ge2–Cl1", "group": "Cl", "length_ang": 2.297, "bond_order": 0.67, "charge": -0.46, "hydrogen_bonds_accepted": 0}, {"atoms": "Ge2–Cl3", "group": "Cl", "length_ang": 2.291, "bond_order": 0.68, "charge": -0.46, "hydrogen_bonds_accepted": 0}, {"atoms": "Ge2–Cl4", "group": "Cl", "length_ang": 2.324, "bond_order": 0.64, "charge": -0.47, "hydrogen_bonds_accepted": 0}, {"atoms": "Ge2–F7", "group": "F", "length_ang": 1.827, "bond_order": 0.51, "charge": -0.61, "hydrogen_bonds_accepted": 0}, {"atoms": "Ge2–F8", "group": "F", "length_ang": 1.854, "bond_order": 0.48, "charge": -0.6, "hydrogen_bonds_accepted": 1}, {"atoms": "Ge2–O11", "group": "OH₂", "length_ang": 1.984, "bond_order": 0.44, "charge": -0.7, "hydrogen_bonds_accepted": 0}]}], "barrier": {"at_25_C_kJ_per_mol": {"ωB97M-V": 48.9, "PBE0-D3(BJ)": 50.0, "r²SCAN-D4": 46.9, "LC-ωPBE-D3(BJ)": 50.3, "ωB97M-V in C-PCM": 54.2}, "range_over_the_methods_kJ_per_mol": 7.3, "that_range_as_percent_of_ωB97M-V's_barrier": 15, "by_ωB97M-V_it_runs": "from the separate reactants to held point 1", "its_parts_by_ωB97M-V_kJ_per_mol": {"energy_in_a_vacuum": -9.1, "the_continuum": -10.5, "zero_point_energy": 5.4, "thermal_enthalpy": -2.6, "minus_T_times_entropy": 65.6}, "the_same_rise_by_the_structures'_B3LYP-D4_kJ_per_mol": 49.2}, "rates": [{"celsius": 25, "barrier_by_ωB97M-V_kJ_per_mol": 48.9, "log10_of_the_rate_per_second_with_1_mol_per_L_of_etchant": {"ωB97M-V": 4.2, "PBE0-D3(BJ)": 4.0, "r²SCAN-D4": 4.6, "LC-ωPBE-D3(BJ)": 4.0, "ωB97M-V in C-PCM": 3.3}, "log10_of_the_dilute_rate_constant_from_the_separate_reactants_by_ωB97M-V_L_per_mol_s": 4.2}, {"celsius": 80, "barrier_by_ωB97M-V_kJ_per_mol": 60.8, "log10_of_the_rate_per_second_with_1_mol_per_L_of_etchant": {"ωB97M-V": 3.9, "PBE0-D3(BJ)": 3.7, "r²SCAN-D4": 4.2, "LC-ωPBE-D3(BJ)": 3.6, "ωB97M-V in C-PCM": 3.1}}], "another_path": {"mechanism": "associative: the centre takes a new group, and the bond breaks afterwards", "points": ["the reactants' complex", "held point 1", "intermediate 1", {"point": "saddle 4", "what": "Between the two ends of its descents, Ge2–F7 forms, H15 moves from O10 to O5, H16 moves from O9 to O11, H17 moves from F7 to O9 and H20 moves from O11 to O10.", "unstable_mode_per_cm": "54i", "that_mode_mostly_changes": ["Ge2–F7"], "free_energy_at_25_C_kJ_per_mol": {"ωB97M-V": 29.3, "PBE0-D3(BJ)": 39.4, "r²SCAN-D4": 19.4, "LC-ωPBE-D3(BJ)": 44.9, "ωB97M-V in C-PCM": 14.1}, "energy_without_thermal_terms_by_ωB97M-V_kJ_per_mol": -55.6, "centre": "Ge2", "centre's_charge": 1.32, "centre's_neighbours": [{"atoms": "Ge2–O5", "group": "O(Ge), which leaves", "length_ang": 1.814, "bond_order": 0.69, "charge": -0.9, "hydrogen_bonds_accepted": 1}, {"atoms": "Ge2–Cl1", "group": "Cl", "length_ang": 2.296, "bond_order": 0.67, "charge": -0.45, "hydrogen_bonds_accepted": 0, "angle_from_the_leaving_atom": 89}, {"atoms": "Ge2–Cl3", "group": "Cl", "length_ang": 2.274, "bond_order": 0.72, "charge": -0.41, "hydrogen_bonds_accepted": 0, "angle_from_the_leaving_atom": 160}, {"atoms": "Ge2–Cl4", "group": "Cl", "length_ang": 2.236, "bond_order": 0.73, "charge": -0.42, "hydrogen_bonds_accepted": 0, "angle_from_the_leaving_atom": 101}, {"atoms": "Ge2–F7", "group": "FH", "length_ang": 2.525, "bond_order": 0.11, "charge": -0.54, "hydrogen_bonds_accepted": 0, "angle_from_the_leaving_atom": 80}, {"atoms": "Ge2–F8", "group": "F", "length_ang": 1.84, "bond_order": 0.5, "charge": -0.61, "hydrogen_bonds_accepted": 0, "angle_from_the_leaving_atom": 89}], "other_changing_bonds": [{"atoms": "F7–H17", "length_ang": 1.03, "bond_order": 0.53}, {"atoms": "O9–H17", "length_ang": 1.376, "bond_order": 0.28}]}, {"point": "intermediate 4", "what": "an adduct", "molecules": "Ge₂H₄OCl₃F₂⁻ + 3 H₂O", "free_energy_at_25_C_kJ_per_mol": {"ωB97M-V": -22.3, "PBE0-D3(BJ)": -7.8, "r²SCAN-D4": -28.2, "LC-ωPBE-D3(BJ)": -5.3, "ωB97M-V in C-PCM": -37.1}, "energy_without_thermal_terms_by_ωB97M-V_kJ_per_mol": -109.9, "centre": "Ge2", "centre's_charge": 1.37, "centre's_neighbours": [{"atoms": "Ge2–O5", "group": "OH(Ge), which leaves", "length_ang": 1.967, "bond_order": 0.45, "charge": -0.77, "hydrogen_bonds_accepted": 0}, {"atoms": "Ge2–Cl1", "group": "Cl", "length_ang": 2.306, "bond_order": 0.65, "charge": -0.46, "hydrogen_bonds_accepted": 0, "angle_from_the_leaving_atom": 89}, {"atoms": "Ge2–Cl3", "group": "Cl", "length_ang": 2.294, "bond_order": 0.68, "charge": -0.46, "hydrogen_bonds_accepted": 0, "angle_from_the_leaving_atom": 176}, {"atoms": "Ge2–Cl4", "group": "Cl", "length_ang": 2.305, "bond_order": 0.66, "charge": -0.47, "hydrogen_bonds_accepted": 0, "angle_from_the_leaving_atom": 90}, {"atoms": "Ge2–F7", "group": "F", "length_ang": 1.857, "bond_order": 0.47, "charge": -0.59, "hydrogen_bonds_accepted": 1, "angle_from_the_leaving_atom": 87}, {"atoms": "Ge2–F8", "group": "F", "length_ang": 1.833, "bond_order": 0.5, "charge": -0.61, "hydrogen_bonds_accepted": 0, "angle_from_the_leaving_atom": 85}], "imaginary_modes_counted_as_real_per_cm": ["25i"]}, {"point": "saddle 5", "what": "Between the two ends of its descents, Ge2–O5 breaks.", "unstable_mode_per_cm": "36i", "that_mode_mostly_changes": ["Ge2–O5"], "free_energy_at_25_C_kJ_per_mol": {"ωB97M-V": 20.8, "PBE0-D3(BJ)": 29.5, "r²SCAN-D4": 13.6, "LC-ωPBE-D3(BJ)": 35.1, "ωB97M-V in C-PCM": 8.8}, "energy_without_thermal_terms_by_ωB97M-V_kJ_per_mol": -62.2, "centre": "Ge2", "centre's_charge": 1.35, "centre's_neighbours": [{"atoms": "Ge2–O5", "group": "OH(Ge), which leaves", "length_ang": 3.326, "bond_order": 0, "charge": -0.85, "hydrogen_bonds_accepted": 1}, {"atoms": "Ge2–Cl1", "group": "Cl", "length_ang": 2.272, "bond_order": 0.71, "charge": -0.43, "hydrogen_bonds_accepted": 0, "angle_from_the_leaving_atom": 84}, {"atoms": "Ge2–Cl3", "group": "Cl", "length_ang": 2.221, "bond_order": 0.78, "charge": -0.36, "hydrogen_bonds_accepted": 0, "angle_from_the_leaving_atom": 74}, {"atoms": "Ge2–Cl4", "group": "Cl", "length_ang": 2.19, "bond_order": 0.81, "charge": -0.36, "hydrogen_bonds_accepted": 0, "angle_from_the_leaving_atom": 175}, {"atoms": "Ge2–F7", "group": "F", "length_ang": 1.793, "bond_order": 0.57, "charge": -0.58, "hydrogen_bonds_accepted": 0, "angle_from_the_leaving_atom": 68}, {"atoms": "Ge2–F8", "group": "F", "length_ang": 1.844, "bond_order": 0.5, "charge": -0.59, "hydrogen_bonds_accepted": 1, "angle_from_the_leaving_atom": 84}]}, "the products' complex"], "barrier_at_25_C_kJ_per_mol": {"ωB97M-V": 48.9, "PBE0-D3(BJ)": 50.0, "r²SCAN-D4": 46.9, "LC-ωPBE-D3(BJ)": 50.3, "ωB97M-V in C-PCM": 54.2}}, "other_minima": [{"point": "intermediate 5", "what": "an adduct", "molecules": "Ge₂H₆O₂Cl₃F + F⁻ + 2 H₂O", "free_energy_at_25_C_kJ_per_mol": {"ωB97M-V": 8.6, "PBE0-D3(BJ)": 18.7, "r²SCAN-D4": -1.7, "LC-ωPBE-D3(BJ)": 19.6, "ωB97M-V in C-PCM": -4.1}, "energy_without_thermal_terms_by_ωB97M-V_kJ_per_mol": -75.2, "centre": "Ge2", "centre's_charge": 1.34, "centre's_neighbours": [{"atoms": "Ge2–O5", "group": "OH(Ge), which leaves", "length_ang": 1.98, "bond_order": 0.44, "charge": -0.78, "hydrogen_bonds_accepted": 0}, {"atoms": "Ge2–Cl1", "group": "Cl", "length_ang": 2.3, "bond_order": 0.67, "charge": -0.46, "hydrogen_bonds_accepted": 0, "angle_from_the_leaving_atom": 89}, {"atoms": "Ge2–Cl3", "group": "Cl", "length_ang": 2.311, "bond_order": 0.64, "charge": -0.45, "hydrogen_bonds_accepted": 0, "angle_from_the_leaving_atom": 89}, {"atoms": "Ge2–Cl4", "group": "Cl", "length_ang": 2.295, "bond_order": 0.68, "charge": -0.46, "hydrogen_bonds_accepted": 0, "angle_from_the_leaving_atom": 177}, {"atoms": "Ge2–F8", "group": "F", "length_ang": 1.822, "bond_order": 0.51, "charge": -0.62, "hydrogen_bonds_accepted": 0, "angle_from_the_leaving_atom": 86}, {"atoms": "Ge2–O11", "group": "OH₂", "length_ang": 1.942, "bond_order": 0.49, "charge": -0.73, "hydrogen_bonds_accepted": 0, "angle_from_the_leaving_atom": 87}]}], "net_reaction": {"about": "That bond's reaction with the neutral reagent, between separate molecules in the continuum with no explicit water, each at 1 mol/L but for water, which is pure. Against eight measured equilibria, ωB97M-V's net reactions are 28 kJ/mol (109%) too favourable for the four in which HF replaces a borate's OH, and 6 (47%) off on average for the rest. Against the NBS tables (Wagman et al., J. Phys. Chem. Ref. Data 11, Suppl. 2, 1982), ωB97M-V in SMD hydrates a lone HF 14 kJ/mol (43%) too weakly, and a water 4 kJ/mol (16%) too strongly, which by itself makes the side with HF too high.", "smiles": "F + [Cl][Ge]([Cl])([Cl])[O][GeH3] >> [F][Ge]([Cl])([Cl])[Cl] + [OH][GeH3]", "free_energy_at_25_C_kJ_per_mol": {"ωB97M-V": -0.8, "PBE0-D3(BJ)": 1.0, "r²SCAN-D4": -4.5, "LC-ωPBE-D3(BJ)": 1.0, "CCSD(T)": 5.6, "ωB97M-V in C-PCM": -0.8}, "energy_without_thermal_terms_by_ωB97M-V_kJ_per_mol": 4.7}, "other_saddles_or_held_points": {"about": "These are the structures' own B3LYP-D4 energies, with no thermal terms, above the reactants' complex. None is on the paths above.", "list": [{"between": ["intermediate 4", "an adduct"], "is_a_saddle": true, "energy_kJ_per_mol": -12.5, "changing_bonds_ang": ["O–H 2.43"]}, {"between": ["intermediate 5", "intermediate 2"], "is_a_saddle": true, "energy_kJ_per_mol": -12.1, "changing_bonds_ang": ["O–H 1.18", "F–H 1.37", "O–H 1.06", "O–H 1.24"]}, {"between": ["intermediate 1", "an adduct"], "is_a_saddle": true, "energy_kJ_per_mol": 2.5, "changing_bonds_ang": ["Ge–F 2.59", "F–H 1.04", "O–H 1.35"]}, {"between": ["an adduct", "an adduct"], "is_a_saddle": true, "energy_kJ_per_mol": 8.9, "changing_bonds_ang": ["F–H 1.17", "F–H 1.11", "O–H 1.31", "O–H 1.05", "O–H 1.13", "O–H 1.46"]}, {"between": ["the reactants' complex", "an adduct"], "is_a_saddle": true, "energy_kJ_per_mol": 11.0, "changing_bonds_ang": ["Ge–O 2.81", "F–H 1.16", "F–H 1.13"]}, {"between": ["intermediate 2", "an adduct"], "is_a_saddle": true, "energy_kJ_per_mol": 19.3, "changing_bonds_ang": ["Ge–F 2.53", "F–H 1.03", "F–H 1.04", "O–H 1.36", "O–H 1.37"]}, {"between": ["intermediate 3", "an adduct"], "is_a_saddle": true, "energy_kJ_per_mol": 19.8, "changing_bonds_ang": ["Ge–F 2.52", "O–H 1.36", "F–H 1.04", "F–H 1.03", "O–H 1.35"]}]}, "starts_in_the_search": 9412, "doubts": ["Some of these results are doubtful; see the notes after them."], "series": ["Ge–OGeH₃, with OH or Cl on the centre, in which what changes is the number of Cl groups on the centre", "GeCl₃–OGeH₃ with each etchant"], "structures_ang": {"the separate cluster": ["Cl 2.172 -1.576 -2.072", "Ge 1.094 -0.013 -1.060", "Cl 0.075 1.172 -2.548", "Cl 2.530 1.259 -0.071", "O -0.002 -0.765 0.053", "Ge -1.266 -0.111 1.235", "H -1.821 -1.402 1.841", "H -0.504 0.769 2.233", "H -2.279 0.668 0.389"], "the reactants' complex": ["Cl 0.863 2.167 -1.501", "Ge 1.175 1.915 0.606", "Cl 1.092 3.845 1.562", "Cl 3.141 1.096 0.921", "O -0.054 0.845 1.236", "Ge -0.690 0.662 2.982", "F -1.520 -1.688 -1.904", "F -0.097 -1.223 -3.657", "O -2.386 0.459 -0.502", "O 0.318 -1.789 0.077", "O 2.182 -1.420 -2.006", "H 0.543 0.772 3.885", "H -1.690 1.807 3.164", "H -1.321 -0.729 2.933", "H -0.770 -1.435 -2.861", "H -2.104 -0.314 -1.041", "H -1.622 0.630 0.079", "H 0.195 -0.928 0.520", "H -0.399 -1.815 -0.597", "H 1.504 -1.315 -2.702", "H 1.639 -1.541 -1.195"], "held point 1": ["Cl 1.705 -2.033 2.096", "Ge 1.625 -0.011 1.368", "Cl 0.488 1.218 2.714", "Cl 3.652 0.749 1.398", "O 1.004 0.151 -0.248", "Ge 0.722 -1.044 -1.636", "F -1.521 -1.207 1.218", "F -2.669 0.443 0.139", "O -1.285 -3.697 0.307", "O -1.844 3.017 0.020", "O 0.774 2.830 -1.039", "H 1.559 -0.454 -2.776", "H -0.786 -0.988 -1.885", "H 1.226 -2.405 -1.148", "H -2.090 -0.378 0.673", "H -1.350 -2.761 0.616", "H -0.493 -3.713 -0.250", "H -2.117 2.074 0.071", "H -0.933 2.993 -0.343", "H 0.918 1.891 -0.790", "H 1.415 3.324 -0.505"], "intermediate 1": ["Cl -3.235 2.453 -1.321", "Ge -1.829 1.206 -0.165", "Cl -2.524 -0.784 0.497", "Cl -2.447 2.174 1.840", "O -0.141 1.729 0.082", "Ge 1.121 1.986 -1.232", "F -1.323 0.394 -1.792", "F -0.176 -3.770 2.087", "O 1.128 -2.127 0.881", "O 0.181 -1.873 -1.662", "O 1.067 0.306 2.102", "H 2.165 2.843 -0.502", "H 0.446 2.737 -2.387", "H 1.677 0.619 -1.644", "H 0.941 -1.706 -2.240", "H 0.774 -1.995 -0.037", "H -0.367 -1.060 -1.733", "H 0.488 0.302 2.879", "H 0.358 -3.069 1.577", "H 1.090 -1.241 1.328", "H 0.606 0.878 1.443"], "saddle 1": ["Cl 3.578 0.105 -0.477", "Ge 1.673 0.727 0.465", "Cl 2.344 0.416 2.662", "Cl 1.873 2.951 0.762", "O 0.614 -0.727 0.502", "Ge 0.649 -2.191 1.603", "F -2.985 0.661 -0.048", "F 0.870 1.163 -1.144", "O -0.381 0.099 -3.306", "O -1.546 -0.936 -1.069", "O -0.952 1.630 1.573", "H 0.025 -1.811 2.951", "H -0.233 -3.174 0.818", "H 2.097 -2.681 1.721", "H -2.370 -0.051 -0.530", "H -1.704 1.349 1.012", "H 0.175 0.570 -2.650", "H -1.274 -0.619 -1.967", "H -0.870 0.797 -3.769", "H -0.715 -0.861 -0.520", "H -0.867 2.581 1.412"], "intermediate 2": ["Cl -2.129 1.788 1.326", "Ge -1.473 -0.279 0.592", "Cl -2.213 -1.394 2.465", "Cl -3.458 -0.629 -0.540", "O 0.243 -0.036 1.311", "Ge 1.553 -1.323 1.270", "F 1.228 2.063 1.834", "F -0.854 -1.872 -0.152", "O 1.029 2.478 -0.833", "O 0.045 -1.374 -2.666", "O -0.826 0.623 -1.110", "H 1.996 -1.528 -0.184", "H 1.005 -2.596 1.922", "H 2.663 -0.677 2.115", "H -0.231 -1.926 -1.907", "H -0.110 1.322 -0.984", "H 0.667 3.349 -1.060", "H -0.564 -1.609 -3.384", "H 1.176 2.504 0.139", "H 0.738 1.149 1.627", "H -0.484 -0.034 -1.780"], "saddle 2": ["Cl 3.111 0.183 -0.160", "Ge 1.116 0.976 0.660", "Cl 1.672 0.504 2.854", "Cl 1.912 3.153 0.872", "O 0.263 -0.701 0.466", "Ge 0.597 -2.298 1.324", "F -2.615 1.321 0.021", "F 0.580 1.400 -1.061", "O -0.361 -0.009 -3.161", "O -1.684 -0.804 -0.962", "O -0.631 1.663 1.285", "H -0.141 -2.263 2.668", "H -0.018 -3.312 0.349", "H 2.112 -2.445 1.461", "H -2.174 0.029 -0.659", "H -1.546 1.516 0.678", "H 0.150 0.522 -2.512", "H -1.331 -0.607 -1.872", "H 0.263 -0.672 -3.495", "H -0.706 -0.763 -0.261", "H -0.569 2.607 1.504"], "intermediate 3": ["Cl 3.079 0.196 0.184", "Ge 1.052 1.161 0.703", "Cl 1.297 0.746 2.975", "Cl 1.988 3.261 0.842", "O 0.237 -0.641 0.516", "Ge 0.461 -2.218 1.477", "F -2.570 1.619 -0.429", "F 0.704 1.401 -1.092", "O 0.080 -0.225 -3.168", "O -1.719 -0.870 -1.175", "O -0.682 1.854 1.016", "H -0.462 -2.119 2.695", "H 0.006 -3.275 0.464", "H 1.945 -2.287 1.819", "H -2.183 -0.018 -1.035", "H -0.951 1.706 1.937", "H 0.745 -0.915 -3.314", "H -1.201 -0.741 -2.004", "H 0.459 0.349 -2.468", "H -0.544 -0.702 -0.139", "H -1.740 1.718 0.195"], "saddle 3": ["Cl 0.215 1.621 -4.272", "Ge -0.101 1.306 -2.110", "Cl -2.425 1.431 -2.157", "Cl -0.007 3.344 -1.182", "O -0.479 0.930 0.894", "Ge -2.036 0.121 1.437", "F 1.675 1.124 -1.720", "F 1.274 -1.734 3.557", "O 1.710 -0.503 1.522", "O 1.623 -2.112 -0.667", "O -0.229 -0.479 -1.809", "H -1.831 -0.317 2.896", "H -3.165 1.149 1.294", "H -2.170 -1.070 0.484", "H 1.448 -1.221 2.693", "H 0.975 -1.537 -1.145", "H -0.434 1.857 1.175", "H 2.421 -2.102 -1.217", "H 0.927 0.074 1.313", "H 1.766 -1.125 0.751", "H -1.156 -0.759 -1.737"], "the products' complex": ["Cl 1.506 -3.219 -0.947", "Ge 0.827 -1.669 0.606", "Cl 1.749 -2.803 2.371", "Cl -1.252 -2.680 0.850", "O -0.256 1.895 -0.378", "Ge -1.543 2.217 0.887", "F 0.274 -0.317 1.703", "F 2.396 -0.714 0.356", "O -1.948 -1.585 -2.208", "O 2.305 2.004 0.542", "O 0.137 -0.589 -0.908", "H -2.300 3.466 0.405", "H -0.839 2.455 2.229", "H -2.440 0.974 0.880", "H 0.656 2.084 -0.039", "H -1.698 -2.026 -3.036", "H -2.220 -2.306 -1.614", "H 2.946 2.358 -0.094", "H 2.411 1.028 0.493", "H -0.644 -0.965 -1.412", "H -0.066 0.390 -0.685"], "saddle 4": ["Cl 2.121 -1.630 0.591", "Ge -0.092 -2.193 0.342", "Cl 0.513 -4.048 -0.826", "Cl -0.422 -3.121 2.350", "O -0.540 -0.468 0.678", "Ge -2.200 0.251 0.443", "F 0.159 -1.209 -1.970", "F -1.796 -2.489 -0.284", "O 0.240 1.183 -2.197", "O 1.008 1.335 1.935", "O 1.835 2.375 -0.436", "H -2.574 0.209 -1.045", "H -1.994 1.696 0.927", "H -3.206 -0.502 1.326", "H 0.475 0.608 1.515", "H 0.839 1.623 -1.521", "H 0.186 -0.182 -2.032", "H 2.753 2.099 -0.580", "H 1.742 0.880 2.375", "H 1.597 2.025 0.463", "H -0.643 1.561 -2.055"], "intermediate 4": ["Cl 1.845 -2.191 1.554", "Ge -0.039 -2.251 0.225", "Cl 0.509 -4.251 -0.755", "Cl -1.303 -3.241 1.879", "O -0.536 -0.482 0.927", "Ge -2.166 0.391 0.695", "F 0.908 -1.351 -1.094", "F -1.538 -2.085 -0.818", "O 0.279 0.932 -2.367", "O 1.355 1.171 1.525", "O 1.358 2.757 -0.655", "H -2.306 0.733 -0.789", "H -1.984 1.628 1.583", "H -3.214 -0.592 1.211", "H 0.234 0.147 1.162", "H 0.981 2.132 -1.327", "H 0.448 0.081 -1.903", "H 2.232 3.000 -0.996", "H 2.182 0.664 1.554", "H 1.439 1.777 0.739", "H -0.685 1.033 -2.351"], "saddle 5": ["Cl 1.728 -2.909 -1.248", "Ge 0.957 -0.998 -2.205", "Cl 2.809 0.106 -1.673", "Cl 1.041 -1.641 -4.296", "O 0.566 -0.019 0.950", "Ge 2.040 0.201 1.994", "F -0.665 -1.413 -1.563", "F 0.202 0.636 -2.607", "O -1.831 -0.973 1.682", "O -2.998 1.149 0.370", "O -0.509 2.120 -0.380", "H 2.771 1.468 1.526", "H 2.872 -1.072 1.789", "H 1.556 0.329 3.450", "H -1.971 -1.820 1.231", "H 0.261 0.820 0.522", "H -0.902 -0.704 1.447", "H -3.511 0.826 -0.386", "H -1.434 1.841 -0.178", "H -2.669 0.333 0.824", "H -0.313 1.720 -1.249"], "intermediate 5": ["Cl 3.437 -0.639 -0.717", "Ge 1.580 0.710 -0.576", "Cl 1.945 1.160 1.661", "Cl 2.710 2.580 -1.278", "O 0.511 -0.868 -0.038", "Ge 0.590 -2.000 1.437", "F -1.813 1.377 -2.049", "F 1.120 0.296 -2.291", "O -1.503 1.404 1.780", "O -1.716 -1.098 -1.333", "O -0.068 1.732 -0.468", "H -0.189 -1.317 2.564", "H -0.104 -3.261 0.910", "H 2.076 -2.181 1.726", "H -1.832 -0.171 -1.694", "H -0.546 1.611 0.399", "H -1.059 0.760 2.356", "H -1.615 -1.670 -2.109", "H -2.337 0.974 1.534", "H -0.355 -0.971 -0.572", "H -0.832 1.572 -1.241"]}, "notes_on_the_results": {"doubts": ["The highest point of the climb is held point 1, and no saddle, so the barrier is only a rough one."]}, "run_times": ["search by a learned potential (OrbMol-v2) plus a model of solvation, 2 runs (12 to 21 atoms): 333 to 1,165 s each on 16 vCPUs (AMD EPYC).", "convergence of saddles, with the descents to their ends, by B3LYP-D4 in C-PCM water, in PySCF, 13 runs (21 atoms): 293 to 825 s each on 8 vCPUs (AMD EPYC, Intel Xeon).", "relaxation of the lowest candidates by B3LYP-D4 in C-PCM water, in PySCF, 8 runs (21 atoms): 352 to 686 s each on 8 vCPUs (AMD EPYC, Intel Xeon).", "vibrations by B3LYP-D4 in C-PCM water, in PySCF, 14 runs (9 to 21 atoms): 152 to 1,201 s each on 16 vCPUs (AMD EPYC, Intel Xeon).", "def2-TZVPD single points in PySCF, in four functionals in SMD water, and in ωB97M-V also in C-PCM and a vacuum, 24 runs (2 to 21 atoms): 11 to 1,714 s each on 4 vCPUs (AMD EPYC, Intel Xeon).", "search by a learned potential (OrbMol-v2) plus a model of solvation, 4 runs (2 to 9 atoms): 11 to 203 s each on 4 vCPUs (AMD EPYC).", "relaxation of the lowest candidates by B3LYP-D4 in C-PCM water, in PySCF, 5 runs (2 to 12 atoms): 12 to 278 s each on 4 vCPUs (AMD EPYC).", "vibrations by B3LYP-D4 in C-PCM water, in PySCF, 4 runs (2 to 12 atoms): 7 to 189 s each on 4 vCPUs (AMD EPYC)."]}